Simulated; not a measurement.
{"formula": "ThNi2Sn2", "space_group": "P4/nmm", "property": "Mössbauer parameters", "of": {"nucleus": "119Sn"}, "method": {"name": "r²SCAN", "program": "dft", "known_error": "In our tests its isomer shifts missed 27 measured ones by 0.12 mm/s on average, and its splittings were typically a quarter off, and too large for tin(II)."}, "notes": ["The parameters are for atoms at rest. Velocities are for the γ ray of 23.87 keV. The splitting has the sign of eQVzz, for the excited level's tabulated quadrupole moment Q of −132 mb (Stone, IAEA, INDC(NDS)-0833, 2021). A site's number counts its element's sites in the structure's order.", "The isomer shift is against CaSnO₃ or SnO₂, from the density at the nucleus by a straight line that is fitted to the measured shifts of 27 sites. How well it ranks similar crystals hasn't been tested.", "Spin–orbit coupling is left out, which can move the gradients at and beside Th and Sn. In our tests it moved some heavy elements' by next to nothing, and Bi's in Bi₂Se₃ by over half."], "structure": {"origin_choice": 2, "cell": {"a": 4.424, "c": 10.057}, "sites": [["Th", "2c", 0.25, 0.25, 0.2328], ["Ni", "2a", 0.75, 0.25, 0], ["Ni", "2c", 0.25, 0.25, 0.6271], ["Sn", "2b", 0.75, 0.25, 0.5], ["Sn", "2c", 0.25, 0.25, 0.8748]], "relaxed_in": "r²SCAN", "starting_structure": "a calculated one from the Materials Project"}, "values": {"sites": {"Sn1": {"isomer_shift_mm_per_s": 1.64, "quadrupole_splitting_mm_per_s": 1.09, "Vzz_1e21_V_per_m2": -13.1, "asymmetry": 0, "Vzz_axis": "along c"}, "Sn2": {"isomer_shift_mm_per_s": 1.59, "quadrupole_splitting_mm_per_s": -0.11, "Vzz_1e21_V_per_m2": 1.32, "asymmetry": 0, "Vzz_axis": "along c (towards a neighbouring Ni)"}}, "mean_isomer_shift_mm_per_s": 1.61}, "ground_state": {"method": "r²SCAN", "program": "dft", "energy_above_hull_meV_per_atom": 0, "magnetic_order": "none"}, "notes_on_the_results": {"notes": ["By Löwdin's projections, Sn1's valence shell holds 1.37 s and 2.93 p electrons, of which the p orbital along the axis of Vzz holds 1.11 electrons, and the two across it 0.91 each on average; Sn2's valence shell holds 1.36 s and 3.12 p electrons, of which the p orbital along the axis of Vzz holds 1.02 electrons, and the two across it 1.05 each on average. These counts move charge from anions to cations, so they compare only between sites with like neighbours, and to about 0.03 electron. In our tests such counts followed large changes of a gradient, but not always those of about 10%. In a few test crystals an s electron was worth about +3.6 mm/s of shift, and a p electron −0.4."]}, "run_times": {"this_property": ["r²SCAN single point with electric field gradients, 2 runs (10 atoms): 18 s (968 k-points) and 28 s (2,028 k-points) on 16 vCPUs (AMD EPYC).", "r²SCAN single point (10 atoms, 432 k-points): 34 s on 4 vCPUs (AMD EPYC).", "Together these used 15 vCPU-minutes."]}}